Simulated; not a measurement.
{"formula": "SrAu5Al", "space_group": "I-4m2", "property": "optical response and colour of a metal", "method": {"name": "r²SCAN", "program": "dft", "known_error": "In our tests on 21 metals, its reflectance near 633 nm missed the measured one by 4 percentage points in the median, but by 19 to 28 in copper, TiN and AuAl₂, and in an earlier test by 38 in VN."}, "notes": ["The spectrum is that of independent particles, without local fields or spin–orbit coupling. The free electrons' damping isn't calculated, but taken as 0.1 eV. The transitions between bands are smeared by 0.1 eV, and their lifetimes, which would smooth peaks and dips, are left out.", "A reflectance is a flat surface's at normal incidence, and the colour is that of its mirror reflection in daylight. They and ε are means over polarisations. The film is free-standing and has that mean ε, and the sunlight is AM1.5G. The sphere is far smaller than the wavelength, and a value for a range is a mean over photon energy.", "r²SCAN puts the filled d bands of Au too high, so any transitions from them begin too low, in a true metal by some tenths of an eV.", "The lowest plasmon is taken as the first energy at which ε₁ rises through zero with an ε₂ under 2, or under 5 if that zero is sharp."], "values": {"unscreened_plasma_energy_of_free_electrons_eV": 4.57, "polarisation_of_plasmon_and_onset": "none, as they are those of the mean ε", "lowest_plasmon_eV": null, "interband_onset_eV": null, "reflectance_percent": {"450 nm": 56, "550 nm": 67, "633 nm": 64, "650 nm": 64}, "permittivity_at_633_nm": {"ε1": -7.6, "ε2": 20}, "interband_ε2": {"0.5 eV": 45, "0.75 eV": 44, "1 eV": 52, "1.25 eV": 31, "1.5 eV": 27, "2 eV": 20, "3 eV": 7.8, "5 eV": 5.3}, "plasmonic_quality_−ε1/ε2_at_633_nm": 0.39, "colour_CIELAB": {"L*": 85, "a*": -4, "b*": 8, "C*": 9}, "sunlight_absorbed_by_an_opaque_piece_percent": 34, "daylight_through_a_10_nm_film_percent": 25, "width_of_hyperbolic_range_eV": 0.0, "absorption_of_a_small_sphere_in_water_um2_per_um3": {"400 to 700 nm": 22, "700 to 1350 nm": 4.4}, "mean_interband_ε2_from_800_to_2500_nm": 38}, "structure": {"cell": {"a": 7.176, "c": 5.327}, "sites": [["Sr", "2a", 0, 0, 0], ["Au", "2c", 0, 0.5, 0.25], ["Au", "8g", 0.3045, 0.3045, 0], ["Al", "2d", 0, 0.5, 0.75]], "relaxed_in": "r²SCAN", "starting_structure": "a guess, made by putting other elements into another crystal's structure, and relaxing or resizing it with learned potentials"}, "ground_state": {"method": "r²SCAN", "program": "dft", "energy_above_hull_meV_per_atom": 12, "magnetic_order": "none"}, "notes_on_the_results": {"notes": ["The free electrons' plasma energy is 4.57 eV (4.5 across c and 4.7 along c). The mean ε₁ first rises through zero at 6.75 eV, but with an ε₂ of 3.5 that is too damped to count as a plasmon. With such a loss a zero counts only if its width is under a fifth of its energy, and this one's width is more than that energy. The mean ε has no plasmon up to 22 eV.", "Up to 8 eV, the mean ε₂ of the transitions between bands has a local peak of 55 at 0.9 eV. It is already over 1 at 0.3 eV, the lowest energy that is looked at, so no onset is given.", "At 633 nm, by axis, ε is −12 + 17i across c and 0.39 + 24i along c. Depending on the polarisation, it reflects 67% across c and 56% along c, a contrast of 11 points.", "The absorption of a small sphere of it in water has no strong, clear peak between 0.5 and 5 eV, but rises to 93 μm² per μm³ by 5 eV. The sphere's plasmon needs ε₁ near −3.5 and a small ε₂.", "From 7.40 eV to 7.81 eV, ε₁ is negative for one polarisation and positive for another, and that is the widest of several such stretches. But to count as hyperbolic it has to be larger in size than ε₂ in both, and no such range is 0.05 eV wide. Within that stretch it comes nearest at 7.45 eV, where ε is −0.17 + 3.7i across c and 0.16 + 3.6i along c."]}, "run_times": {"this_property": ["r²SCAN single point with independent-particle optics (7 atoms, 8×8×8 k-mesh, 100 bands, k·p interpolation between the k-points): 88 s on 4 vCPUs (AMD EPYC)."]}}